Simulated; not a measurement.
{"formula": "Tl4UPu3Te8", "space_group": "R-3m", "property": "band gap", "method": {"name": "HSE06, without phonons or spin–orbit coupling", "program": "dft", "known_error": "We have no test on such magnets, and in our tests on four magnetic dioxides of actinides HSE06 missed the measured gap by 0.3 eV on average."}, "notes": ["Spin–orbit coupling, which is left out, may narrow this gap.", "In our tests on 202 insulators with thallium, it took 0.15 eV off the gap in the median, and up to 1.0.", "HSE06 with spin–orbit coupling isn't set up here for magnets.", "The remaining notes are on the crystal's structure and ground state.", "A partly filled 5f shell has several states in r²SCAN, and a calculation can end in one that is up to 0.1 eV per atom above the lowest, with another gap and another ranking of the magnetic orders. In our tests, r²SCAN's volumes for metals with moments on uranium, plutonium or americium ran from 6% too small to 15% too large.", "The ground state's moments on uranium and plutonium are the spins alone, without the orbital moments that spin–orbit coupling brings. The real moments on uranium and plutonium, and their order, may be quite different, and in many such metals they vanish.", "r²SCAN+rVV10 can choose the wrong magnetic order, or give one to a crystal that really has none."], "caution": "The crystal's structure or ground state is in some doubt; see the notes after the results.", "values": {"band_gap_eV": 1.36, "gap_type": null, "least_direct_gap_eV": null, "band_gap_with_spin_orbit_eV": null}, "structure": {"cell": {"a": 9.041, "c": 24.111}, "sites": [["Tl", "3a", 0, 0, 0], ["Tl", "9e", 0.5, 0, 0], ["U", "3b", 0, 0, 0.5], ["Pu", "9d", 0.5, 0, 0.5], ["Te", "6c", 0, 0, 0.2395], ["Te", "18h", 0.1662, 0.8338, 0.5732]], "relaxed_in": "r²SCAN+rVV10", "starting_structure": "a calculated one from the Alexandria database"}, "ground_state": {"method": "r²SCAN+rVV10", "program": "dft", "energy_above_hull_meV_per_atom": 0, "band_gap_eV": 0.08, "magnetic_order": "antiferromagnetic", "kind_of_order_is_decided_in_this_method": false}, "notes_on_the_results": {"notes": ["Whether the gap is direct is left open, since the calculated cell, of 32 atoms, is nearly 8 copies of a smaller one, whose bands it folds together.", "The remaining notes are on the crystal's structure and ground state.", "The magnetic order is undecided, since the lowest states are too close to rank with confidence."]}, "run_times": {"this_property": ["HSE06 single point with band energies, 2 runs (32 atoms, 4 k-points, bands at 2 k-points, spin-polarised): 29 to 39 min each on 32 vCPUs.", "PBEsol+U single point, with its SCF unconverged, 2 runs (32 atoms, 4 k-points, spin-polarised): 3.1 to 3.7 min each on 4 vCPUs (AMD EPYC).", "PBEsol+U single point (32 atoms, 4 k-points, spin-polarised): 3.1 min on 16 vCPUs (Intel Xeon).", "PBEsol+U single point (32 atoms, 4 k-points, spin-polarised): 51 s on 4 vCPUs (Intel Xeon).", "PBEsol+U search for the lowest filling of the orbitals (32 atoms, 4 k-points, spin-polarised, light settings): 12 min on 16 vCPUs (Intel Xeon).", "Together these used 41 vCPU-hours."]}}